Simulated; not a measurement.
{"formula": "Sr3Ca2Zn2", "space_group": "C2/m", "property": "electric field gradients and quadrupole couplings", "method": {"name": "r²SCAN", "program": "dft", "known_error": "In our tests on 74 crystals, none a known magnet or with a U, 83 quadrupole couplings lay typically 10% from the measured ones, but small ones can be far off, and in four salts with nearly degenerate d orbitals Fe's Mössbauer splittings were mostly 1.6 to 3 times too large."}, "notes": ["The gradients are for atoms at rest. Vzz is the tensor's principal value of largest size. A coupling is the size of eQVzz/h, for the isotope's tabulated quadrupole moment Q (Stone, IAEA, INDC(NDS)-0833, 2021). A site's number counts its element's sites in the structure's order."], "caution": "Some of these results are doubtful; see the notes after them.", "values": {"sites": {"Sr1": {"Vzz_1e21_V_per_m2": 5.39, "asymmetry": 0.41, "isotope": "87Sr", "quadrupole_coupling_size_MHz": 39.8, "highest_NQR_line_MHz": 6.53}, "Sr2": {"Vzz_1e21_V_per_m2": -1.69, "asymmetry": 0.69, "isotope": "87Sr", "quadrupole_coupling_size_MHz": 12.4, "highest_NQR_line_MHz": 1.99}, "Ca": {"Vzz_1e21_V_per_m2": 1.01, "asymmetry": 0.25, "isotope": "43Ca", "quadrupole_coupling_size_MHz": 0.997, "highest_NQR_line_MHz": 0.212}, "Zn": {"Vzz_1e21_V_per_m2": -2.49, "asymmetry": 0.41, "Vzz_axis": "at 60° to its shortest bond (to Ca)", "isotope": "67Zn", "quadrupole_coupling_size_MHz": 7.35, "highest_NQR_line_MHz": 2.14}}}, "structure": {"cell": {"a": 14.231, "b": 4.182, "c": 9.804, "beta": 114.68}, "sites": [["Sr", "2a", 0, 0, 0], ["Sr", "4i", 0.1188, 0, 0.435], ["Ca", "4i", 0.3298, 0, 0.1733], ["Zn", "4i", 0.3181, 0, 0.7859]], "relaxed_in": "r²SCAN", "starting_structure": "a calculated one from the Alexandria database"}, "ground_state": {"method": "r²SCAN", "program": "dft", "energy_above_hull_meV_per_atom": 43, "magnetic_order": "ferromagnetic", "kind_of_order_is_decided_in_this_method": false}, "notes_on_the_results": {"notes": ["The run for the nuclei lost most of the crystal's weak moments, so its values aren't those of the magnetic state.", "At Zn, a coarser mesh of k-points changes the gradient by 13%.", "At Sr1, Sr2 and Ca, a coarser mesh of k-points may change the gradient by up to a quarter, or by 0.04 × 10²¹ V/m² where it is small.", "The remaining notes are on the crystal's structure and ground state.", "The magnetic order is undecided, since a rougher run with opposed spins, which are slight within the atomic spheres, ended near or below parallel spins and wasn't followed up. DFT often gives a metal weak moments that the real one lacks, so this one's may not be real."]}, "run_times": {"this_property": ["r²SCAN single point with electric field gradients, 2 runs (7 atoms, spin-polarised): 7.3 min (1,701 k-points) and 13 min (735 k-points) on 16 vCPUs (AMD EPYC)."]}}